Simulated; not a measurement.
{"formula": "Fe4NiPd2Pt2", "space_group": "C2/m", "property": "magnetic ground state among collinear orders", "method": {"name": "r²SCAN", "program": "dft", "known_error": "On metals of V to Ni other than oxides and halides in our tests, it told rightly whether a magnet has a net moment or is an antiferromagnet in 82 of 96, made strong magnets' net moments 14% too large on average, and gave moments to 13 of 22 that have no magnetic order. Its competing phases and elements may have used any of our builds. Put on one zero, their energies agreed within 0.13 meV per atom in nine of ten, but about one magnetic run in fifty ended in another state."}, "notes": ["The moments are spins alone, and a site's is that within a sphere whose radius is about 0.4 of its atom's shortest bond.", "A label such as Fe1 counts that element's sites, in the structure's order.", "The values with spin–orbit coupling rest on a further run, with no atom moved and the spins started along c. All the others leave it out.", "Moments that are too large can reverse the polarisation's sign, as they do in iron.", "r²SCAN puts the magnetic metals Cr, Fe and Co too low in energy beside many of their compounds, so one that has been made can seem unstable, most of all where that element is among its competing phases.", "In our tests r²SCAN made most magnetic metals' net moments too large, a few by over half. A weak moment can be several times too large, and even a large one may not be real."], "caution": "Some of these results are doubtful; see the notes after them.", "structure": {"cell": {"a": 11.538, "b": 3.6, "c": 6.17, "beta": 108.66}, "sites": [["Fe", "4i", 0.2221, 0, 0.3309], ["Fe", "4i", 0.4461, 0, 0.679], ["Ni", "2a", 0, 0, 0], ["Pd", "4i", 0.3386, 0, 0.9899], ["Pt", "4i", 0.1106, 0, 0.6558]], "relaxed_in": "r²SCAN", "starting_structure": "a calculated one from the Alexandria database"}, "values": {"magnetic_order": "ferromagnetic", "kind_of_order_is_decided_in_this_method": true, "net_moment_μB_per_formula_unit": 14.72, "magnetisation_T": 1.41, "site_moments_μB": {"Fe1": 3.22, "Fe2": 3.24, "Ni": 0.93, "Pd": 0.31, "Pt": 0.42}, "spin_polarisation_at_fermi_level_percent": -57, "with_spin_orbit": {"sizes_of_spin_moments_μB": {"Fe": 3.22, "Ni": 0.91, "Pd": 0.31, "Pt": 0.41}, "net_spin_moment_μB_per_formula_unit": 14.67}, "without_it_on_the_same_k_points": {"sizes_of_spin_moments_μB": {"Fe": 3.23, "Ni": 0.92, "Pd": 0.32, "Pt": 0.42}, "net_spin_moment_μB_per_formula_unit": 14.72}, "list_of_orders": [{"order": "parallel spins", "energy_meV_per_magnetic_atom": 0}, {"order": "spins opposed in none of the Fe1–Fe2 pairs at 2.63 Å, none of the Fe1–Fe1 pairs at 2.67 Å, all of the Fe2–Fe2 pairs at 2.86 Å and none at 3.75 Å", "energy_meV_per_magnetic_atom": 51}, {"order": "spins opposed in none of the Fe1–Fe2 pairs at 2.63 Å, none of the Fe1–Fe1 pairs at 2.67 Å, none of the Fe2–Fe2 pairs at 2.86 Å and all at 3.75 Å", "energy_meV_per_magnetic_atom": 77}, {"order": "spins opposed in all of the Fe1–Fe2 pairs at 2.63 Å, all of the Fe1–Fe1 pairs at 2.67 Å, all of the Fe2–Fe2 pairs at 2.86 Å and all at 3.75 Å", "energy_meV_per_magnetic_atom": 185}]}, "ground_state": {"method": "r²SCAN", "program": "dft", "energy_above_hull_meV_per_atom": 65}, "notes_on_the_results": {"notes": ["By their coarse meshes of k-points, the list's energies can be several meV off.", "The polarisation is averaged over about 0.1 eV, and is negative since it favours the minority spin.", "This is the lowest state found from 27 collinear starts. The list's distances and energies, per Fe or Ni atom, are from rougher runs with fewer k-points, on the structure relaxed from parallel spins. With the two compared states relaxed and with the full k-points, the best other state lies 47 meV per Fe or Ni atom higher. The list leaves out further states, from +106 up."]}}